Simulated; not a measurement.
{"formula": "Li4Ba3P4", "space_group": "Immm", "property": "electric field gradients and quadrupole couplings", "method": {"name": "r²SCAN", "program": "dft", "known_error": "In our tests on 74 crystals, 83 quadrupole couplings of various elements lay typically 10% from the measured ones, and within 25% four times in five, though small ones can be far off."}, "notes": ["The gradients are for atoms at rest. Vzz is the tensor's principal value of largest size. A coupling is the size of eQVzz/h, for the isotope's tabulated quadrupole moment Q (Stone, IAEA, INDC(NDS)-0833, 2021). A site's number counts its element's sites in the structure's order."], "values": {"sites": {"Li": {"Vzz_1e21_V_per_m2": 0.114, "asymmetry": 0.17, "Vzz_axis": "at 85° to its shortest bond (to P)", "isotope": "7Li", "quadrupole_coupling_size_MHz": 0.111, "highest_NQR_line_MHz": 0.056}, "Ba1": {"Vzz_1e21_V_per_m2": 9.0, "asymmetry": 0.78, "isotope": "137Ba", "quadrupole_coupling_size_MHz": 51.4, "highest_NQR_line_MHz": 28.2}, "Ba2": {"Vzz_1e21_V_per_m2": 7.75, "asymmetry": 0.47, "isotope": "137Ba", "quadrupole_coupling_size_MHz": 44.2, "highest_NQR_line_MHz": 22.9}, "P1": {"Vzz_1e21_V_per_m2": 10.8, "asymmetry": 0.33}, "P2": {"Vzz_1e21_V_per_m2": -1.92, "asymmetry": 0.39}}}, "structure": {"cell": {"a": 4.597, "b": 6.99, "c": 15.492}, "sites": [["Li", "8l", 0, 0.3048, 0.3198], ["Ba", "2a", 0, 0, 0], ["Ba", "4j", 0.5, 0, 0.3693], ["P", "4h", 0, 0.161, 0.5], ["P", "4i", 0, 0, 0.2123]], "relaxed_in": "r²SCAN", "starting_structure": "a calculated one from the Alexandria database"}, "ground_state": {"method": "r²SCAN", "program": "dft", "energy_above_hull_meV_per_atom": 0, "magnetic_order": "none"}, "notes_on_the_results": {"notes": ["The remaining notes are on the crystal's structure and ground state.", "At its size, the gap in r²SCAN is typically 20 to 40% too narrow, by our tests, and can be under half the real one."]}, "run_times": {"this_property": ["r²SCAN single point with electric field gradients (11 atoms, 160 k-points): 24 s on 4 vCPUs (Intel Xeon)."]}}